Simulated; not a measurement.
{"formula": "Na3Np4O12", "space_group": "R-3", "property": "orbital make-up of the electronic states", "method": {"name": "r²SCAN+U (U = 1 eV on Np), with Löwdin's projections of the states", "program": "dft", "known_error": "We haven't tested it with a U on an f shell, and without a U another choice of orbitals often changes a share by 10 to 60% of itself, and typically moves a centre by 0.1 eV, or by 0.3 for an early metal's d and 0.7 for a metal's p."}, "notes": ["The DFT code projects the states on free atoms' orbitals, made orthogonal by Löwdin's method, and our own script averages over energy, so counts and shares are approximate.", "A shell's centre is the mean energy of the middle 80% of its filled states, over all its element's atoms, and its marks are the means around their 10% and 90% points. Its count includes its share of the bonds, so a formally empty shell has one too.", "What a shell has below the lowest energy that is counted, as in the 2s bands of N, O and F, is left out, so its count can be short.", "Energies are from the valence-band top, and states are counted down to −12 eV. A shell may have gaps between its marks, so its centre is a mean and needn't be a level. Weight in a distant band can pull a mark far out, and the centre too.", "The U lowers the filled states of the shell that it acts on and raises the empty ones, so these figures depend on its size.", "In reality the 5f states of Np are much changed by spin–orbit coupling and by correlation, which are left out, so their figures are only a rough guide.", "The shares of the highest filled and the lowest empty state are means over any states that are degenerate with them. Those within 0.3 eV can differ, since a flatter band nearby can outweigh that state.", "The rest of the states lies in shells that aren't named, such as most elements' outer s, or in no orbital, as between the atoms. Most metals' empty p shells aren't projected on, so their neighbours' counts and shares take in part of that weight.", "The d shell of Np is wide enough to take in part of the neighbours' states, so its weight in the filled states can be too high.", "The remaining notes are on the crystal's structure and ground state.", "The ground state's moments on neptunium are the spins alone, without the orbital moments that spin–orbit coupling brings. The real moments on neptunium, and their order, may be quite different, or they may vanish.", "With spin–orbit coupling a gap in r²SCAN+U is usually too narrow, so it needn't be nearer the real one than the gap without.", "r²SCAN+U can choose the wrong magnetic order, or give one to a crystal that really has none.", "With a U, an order of the f orbitals can distort a crystal far more than it really does."], "caution": "The crystal's structure or ground state is in some doubt; see the notes after the results.", "structure": {"cell": {"a": 11.71, "c": 7.131}, "sites": [["Na", "9d", 0.5, 0, 0.5], ["Np", "3a", 0, 0, 0], ["Np", "9e", 0.5, 0, 0], ["O", "18f", 0.0324, 0.1605, 0.1619], ["O", "18f", 0.0445, 0.2792, 0.5458]], "relaxed_in": "r²SCAN+U (U = 1 eV on Np)", "starting_structure": "a calculated one from the Alexandria database"}, "values": {"filled_shells": {"Np 6d": {"electrons_per_atom": 1.6, "centre_eV": -3.83, "lower_mark_eV": -4.8, "upper_mark_eV": -2.4}, "Np 5f": {"electrons_per_atom": 3.6, "centre_eV": -1.65, "lower_mark_eV": -3.4, "upper_mark_eV": -0.2}, "O 2p": {"electrons_per_atom": 4.6, "centre_eV": -2.86, "lower_mark_eV": -4.4, "upper_mark_eV": -1.3}}, "shares_within_0.3_eV_of_the_valence_band_top_percent": {"Np 5f": 77, "O 2p": 20, "Np 6d": 1, "the rest": 2}, "shares_within_0.3_eV_of_the_conduction_band_bottom_percent": {"Np 5f": 89, "O 2p": 8, "Np 6d": 1, "the rest": 2}, "shares_of_the_highest_filled_state_percent": {"Np 5f": 72, "O 2p": 25, "Np 6d": 1, "the rest": 2}, "shares_of_the_lowest_empty_state_percent": {"Np 5f": 96, "O 2p": 3, "the rest": 1}}, "ground_state": {"method": "r²SCAN+U", "program": "dft", "energy_above_hull_meV_per_atom": 58, "magnetic_order": "antiferromagnetic"}, "notes_on_the_results": {"notes": ["The remaining notes are on the crystal's structure and ground state.", "The crystal's relaxation began in space group Im-3 with 19 atoms in the primitive cell, and didn't keep that symmetry.", "The electrons with a U may settle in several states, and this is the lowest that a search found in this cell.", "The ground state's band edges weren't searched for again with spin–orbit coupling, so its gap with that may be too wide."]}, "run_times": {"this_property": ["r²SCAN+U single point with density of states (76 atoms, 3×3×3 k-mesh, 6×6×6 k-mesh for the density of states, spin-polarised): 21 min on 16 vCPUs (Intel Xeon)."]}}